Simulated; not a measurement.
{"formula": "V4PdPt5", "space_group": "P4/mmm", "property": "relaxed structure and formation energy", "method": {"name": "r²SCAN", "program": "dft", "known_error": "On magnetic metals in our tests, it missed measured formation enthalpies by 0.08 eV per atom and volumes by 2% on average. Its competing phases and elements may have used any of our builds. Put on one zero, their energies agreed within 0.13 meV per atom in nine of ten, but about one magnetic run in fifty ended in another state."}, "notes": ["A learned potential took the relaxation's first steps, and DFT finished it. No distortion of lower symmetry was looked for, except any that an order of spins or orbitals brings, so the crystal may be unstable against one.", "The values with spin–orbit coupling rest on a further run, with no atom moved and the spins started along c. All the others leave it out.", "The hull is built from a list of measured and predicted phases of these elements, in the same method. Most of those were relaxed by a learned potential and then loosely by DFT, which in a few left the potential's cell as it was.", "In our tests the cohesive energies of 22 transition metals missed by 0.4 eV per atom on average, and a compound carries its elements' errors in proportion.", "The states at the Fermi level are averaged over about 0.1 eV.", "A label such as V1 counts that element's sites, in the structure's order.", "The formation energy is relative to bcc V, fcc Pd (ferromagnetic in r²SCAN, unlike the real metal; the moments lower that metal by about 10 meV per Pd atom) and fcc Pt.", "Our list of phases has no other structure of this formula, so none was compared."], "caution": "Some of these results are doubtful; see the notes after them.", "structure": {"cell": {"a": 2.716, "c": 19.48}, "sites": [["V", "2g", 0, 0, 0.2023], ["V", "2g", 0, 0, 0.4006], ["Pd", "1a", 0, 0, 0], ["Pt", "1d", 0.5, 0.5, 0.5], ["Pt", "2h", 0.5, 0.5, 0.1081], ["Pt", "2h", 0.5, 0.5, 0.3014]], "relaxed_in": "r²SCAN", "before_relaxation": {"source": "a calculated one from the Alexandria database", "space_group": "P4/mmm", "cell": {"a": 2.721, "c": 19.627}, "sites": [["V", "2g", 0, 0, 0.2028], ["V", "2g", 0, 0, 0.4009], ["Pd", "1a", 0, 0, 0], ["Pt", "1d", 0.5, 0.5, 0.5], ["Pt", "2h", 0.5, 0.5, 0.1091], ["Pt", "2h", 0.5, 0.5, 0.3021]]}}, "values": {"formation_energy_eV_per_atom": -0.569, "energy_above_hull_meV_per_atom": 37, "cohesive_energy_eV_per_atom": 5.69, "band_gap_eV": 0.0, "states_at_fermi_level_per_eV_per_atom": 0.7, "unenhanced_sommerfeld_coefficient_mJ_per_K2_per_mol_of_atoms": 1.64, "density_g_per_cm3": 14.86, "volume_Å3_per_atom": 14.37, "magnetic_order": "antiferromagnetic", "kind_of_order_is_decided_in_this_method": true, "net_moment_μB_per_formula_unit": 0.0, "formation_energy_with_spin_orbit_eV_per_atom": -0.562, "band_gap_with_spin_orbit_eV": 0.0, "states_at_fermi_level_with_spin_orbit_per_eV_per_atom": 0.68, "dimensions_of_bonding": 3, "is_polar": false, "nearest_neighbours_Å": {"V–Pt": 2.66, "Pd–Pd": 2.72, "Pt–Pt": 2.72, "V–V": 2.72}, "neighbours": {"V1": "8 Pt (4 at 2.66 and 4 at 2.72 Å) and 4 V at 2.72 Å [cuboctahedron]", "V2": "4 V at 2.72 Å and 8 Pt (4 at 2.72 and 4 at 2.73 Å) [cuboctahedron]", "Pd": "4 Pd at 2.72 Å and 8 Pt at 2.85 Å [cuboctahedron]", "Pt1": "4 Pt at 2.72 Å and 8 V at 2.73 Å [cuboctahedron]", "Pt2": "4 V at 2.66 Å, 4 Pt at 2.72 Å and 4 Pd at 2.85 Å [cuboctahedron]", "Pt3": "4 Pt at 2.72 Å and 8 V at 2.72 Å [cuboctahedron]"}, "shortest_distances_of_other_pairs_Å": {"V–Pd": 3.94}, "lowest_mixture_of_other_formulas": [{"formula": "VPt", "space_group": "Pmma", "share_of_atoms": 0.4, "formation_energy_eV_per_atom": -0.678, "structure_is_from": "the Materials Project"}, {"formula": "VPt2", "space_group": "Immm", "share_of_atoms": 0.3, "formation_energy_eV_per_atom": -0.615, "structure_is_from": "the Materials Project"}, {"formula": "VPdPt", "space_group": "Cmcm", "share_of_atoms": 0.3, "formation_energy_eV_per_atom": -0.498, "structure_is_from": "our own calculations"}], "energy_above_that_mixture_meV_per_atom": 37}, "notes_on_the_results": {"notes": ["Only some starts reach its moments, and DFT often gives such a metal moments that the real one lacks, so this one's may not be real."]}, "run_times": {"relaxation_and_ground_state": ["The learned potential PET-OMat, first guess at the structure, which DFT may not use (10 atoms): 10 s on 4 vCPUs (Intel Xeon).", "r²SCAN single point, 11 runs (10 atoms): from 12 s (338 k-points, light settings) to 41 s (324 k-points, spin-polarised, light settings) on 4 vCPUs (AMD EPYC), summing to 3.8 min.", "r²SCAN single point, 12 runs (spin-polarised): from 16 s (20 atoms, 169 k-points, light settings) to 92 s (40 atoms, 98 k-points, light settings) on 16 vCPUs (AMD EPYC), summing to 6.6 min.", "r²SCAN relaxation, 2 runs (10 atoms, 256 k-points): 20 s (4 steps) and 22 s (5 steps) on 4 vCPUs (AMD EPYC).", "r²SCAN relaxation, 3 runs: from 12 s (10 atoms, 676 k-points, 3 steps) to 55 s (20 atoms, 168 k-points, spin-polarised, 7 steps) on 16 vCPUs (AMD EPYC), summing to 98 s.", "r²SCAN single point with band energies (20 atoms, 324 k-points, bands at 101 k-points, spin-polarised): 56 s on 16 vCPUs (AMD EPYC).", "r²SCAN single point with density of states (20 atoms, 81 k-points, 648-point k-mesh for the density of states, spin-polarised): 27 s on 16 vCPUs (AMD EPYC).", "r²SCAN+SOC single point with density of states (20 atoms, 81 k-points, 648-point k-mesh for the density of states): 2.0 min on 16 vCPUs (AMD EPYC).", "Together these used 3.4 vCPU-hours."]}}